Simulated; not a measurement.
{"formula": "SrTaO3", "space_group": "Pnma", "property": "relaxed structure and formation energy", "method": {"name": "r²SCAN", "program": "dft", "known_error": "On oxides and halides in our tests, it missed measured formation enthalpies by 0.07 eV per atom and volumes by 1% on average. Its competing phases and elements may have used any of our builds. Put on one zero, their energies agreed within 0.13 meV per atom in nine of ten, but about one magnetic run in fifty ended in another state."}, "notes": ["A learned potential took the relaxation's first steps, and DFT finished it. No distortion of lower symmetry was looked for, except any that an order of spins or orbitals brings, so the crystal may be unstable against one.", "The values with spin–orbit coupling rest on a further run, with no atom moved. All the others leave it out.", "The hull is built from a list of measured and predicted phases of these elements, in the same method. Most of those were relaxed by a learned potential and then loosely by DFT, which in a few left the potential's cell as it was.", "In our tests the cohesive energies of 22 transition metals missed by 0.4 eV per atom on average, and a compound carries its elements' errors in proportion.", "The states at the Fermi level are averaged over about 0.1 eV.", "A label such as O1 counts that element's sites, in the structure's order.", "The formation energy is relative to fcc Sr (ferromagnetic in r²SCAN, unlike the real metal; the moments lower that metal by about 8 meV per Sr atom), bcc Ta and O₂ molecules."], "values": {"formation_energy_eV_per_atom": -3.124, "energy_above_hull_meV_per_atom": 72, "cohesive_energy_eV_per_atom": 6.78, "band_gap_eV": 0.0, "states_at_fermi_level_per_eV_per_atom": 0.24, "unenhanced_sommerfeld_coefficient_mJ_per_K2_per_mol_of_atoms": 0.56, "density_g_per_cm3": 8.06, "volume_Å3_per_atom": 13.05, "magnetic_order": "none", "formation_energy_with_spin_orbit_eV_per_atom": -3.123, "band_gap_with_spin_orbit_eV": 0.0, "states_at_fermi_level_with_spin_orbit_per_eV_per_atom": 0.24, "dimensions_of_bonding": 3, "is_polar": false, "nearest_neighbours_Å": {"Ta–O": 2.02, "Sr–O": 2.69}, "neighbours": {"Sr": "12 O at 2.69 to 3.04 Å [SrO₁₂ cuboctahedron]", "Ta": "6 O at 2.02 Å [TaO₆ octahedron]", "O1": "2 Ta at 2.02 Å (176° apart) and 4 Sr at 2.76 to 2.92 Å", "O2": "2 Ta at 2.02 Å (168° apart) and 4 Sr at 2.69 to 3.04 Å"}, "shortest_distances_of_other_pairs_Å": {"Sr–Ta": 3.46}, "lowest_mixture_of_other_formulas": [{"formula": "Sr5Ta4O15", "space_group": "P-3c1", "share_of_atoms": 0.96, "formation_energy_eV_per_atom": -3.329, "structure_is_from": "the Materials Project"}, {"formula": "Ta", "space_group": "P-42_1m", "share_of_atoms": 0.04, "formation_energy_eV_per_atom": -0.01, "lies_below_the_elements_reference": true, "structure_is_from": "the Materials Project"}], "energy_above_that_mixture_meV_per_atom": 72}, "structure": {"cell": {"a": 5.68, "b": 8.082, "c": 5.686}, "sites": [["Sr", "4c", 0.005, 0.25, 0.4997], ["Ta", "4a", 0, 0, 0], ["O", "4c", 0.4988, 0.25, 0.4864], ["O", "8d", 0.2256, 0.5068, 0.2743]], "relaxed_in": "r²SCAN", "before_relaxation": {"source": "a calculated one from the Open Quantum Materials Database", "space_group": "Pnma", "cell": {"a": 5.703, "b": 8.078, "c": 5.691}, "sites": [["Sr", "4c", 0.013, 0.25, 0.5004], ["Ta", "4a", 0, 0, 0], ["O", "4c", 0.4965, 0.25, 0.4682], ["O", "8d", 0.227, 0.5161, 0.2732]]}}, "notes_on_the_results": {"notes": ["Through its 12 O, Sr shares faces with 6 Sr and 8 Ta, and corners with 12 Sr. Through its 6 O, Ta shares faces with 8 Sr, and corners with 6 Ta (Ta–O–Ta 168 to 176°).", "Another structure of this formula, one from the Materials Project in space group Pm-3m, lies 2 meV per atom above the crystal, which counts as a tie, and has nearly the same volume.", "The relaxed crystal is itself among the listed phases, one built by analogy.", "No lower state came from starting with parallel or opposed spins."]}, "run_times": {"relaxation_and_ground_state": ["The learned potential PET-MAD, first guess at the structure, which DFT may not use (20 atoms): 16 s on 4 vCPUs (AMD EPYC).", "r²SCAN single point, 6 runs (20 atoms): from 11 s (72 k-points, light settings) to 20 s (72 k-points, spin-polarised, light settings) on 4 vCPUs (AMD EPYC), summing to 96 s.", "r²SCAN single point, 5 runs (spin-polarised, light settings): from 6 s (20 atoms, 72 k-points) to 15 s (40 atoms, 36 k-points) on 16 vCPUs (AMD EPYC), summing to 53 s.", "r²SCAN relaxation, 3 runs (20 atoms): from 16 s (150 k-points, 5 steps) to 27 s (350 k-points, 6 steps) on 16 vCPUs (AMD EPYC), summing to 65 s.", "r²SCAN single point with band energies (20 atoms, 200 k-points, bands at 148 k-points): 18 s on 16 vCPUs (AMD EPYC).", "r²SCAN single point with density of states (20 atoms, 90 k-points, 720-point k-mesh for the density of states): 15 s on 16 vCPUs (AMD EPYC).", "r²SCAN+SOC single point with density of states (20 atoms, 90 k-points, 720-point k-mesh for the density of states): 75 s on 16 vCPUs (AMD EPYC).", "Together these used 68 vCPU-minutes."]}}